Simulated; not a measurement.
{"formula": "SrGa2Ge2O8", "space_group": "P2_1/c", "property": "point defect", "of": {"defect": "F on O's site", "site": ["O", "4e", 0.4243, 0.1981, 0.5843]}, "method": {"name": "HSE06 supercell at one k-point, with the atoms held where r²SCAN left them after a search in PBEsol, and corrected for its size", "program": "VASP 6.6.1, with our DFT code for the band gap and the permittivities, and pydefect 0.10.1 for the correction", "known_error": "Twenty donors' levels were 0.13 eV from measured ones on average, but the eight deeper than 0.1 eV were 0.3 off and the worst 1.2."}, "notes": ["Only the nearest neighbours are listed, so longer bonds may be left out.", "The remaining notes are on the crystal's structure and ground state.", "The gap in r²SCAN is typically 20 to 30% too narrow, by our tests."], "caution": "Some of these results are doubtful; see the notes after them.", "structure": {"cell": {"a": 8.592, "b": 9.694, "c": 9.214, "beta": 90.51}, "sites": [["Sr", "4e", 0.2499, 0.0869, 0.1152], ["Ga", "4e", 0.069, 0.6934, 0.0532], ["Ga", "4e", 0.4329, 0.0762, 0.7348], ["Ge", "4e", 0.0618, 0.0799, 0.7428], ["Ge", "4e", 0.4411, 0.6986, 0.0575], ["O", "4e", 0.0166, 0.0789, 0.3089], ["O", "4e", 0.0666, 0.6271, 0.6183], ["O", "4e", 0.0697, 0.1976, 0.6001], ["O", "4e", 0.2448, 0.075, 0.8292], ["O", "4e", 0.2614, 0.6348, 0.0022], ["O", "4e", 0.4243, 0.1981, 0.5843], ["O", "4e", 0.433, 0.6296, 0.6174], ["O", "4e", 0.4809, 0.0917, 0.3055]], "relaxed_in": "r²SCAN", "starting_structure": "a measured one from the Crystallography Open Database"}, "values": {"host_band_gap_eV": 5.15, "stable_charges": null, "transition_levels": [{"charges": "+1/-1", "above_valence_band_eV": null, "below_conduction_band_eV": null}]}, "ground_state": {"method": "r²SCAN", "program": "our DFT code", "energy_above_hull_meV_per_atom": 0, "magnetic_order": "none"}, "notes_on_the_results": {"notes": ["Charges from +1 to −1 were calculated, in a supercell of 104 atoms whose images lie 12.5 Å apart. There, at one mean-value k-point, away from Γ, VASP relaxed 15 defect structures with PBEsol, and then, with r²SCAN, the best at each charge that the defect held. A relaxation stops, often at its first step in the second functional, once it is predicted to gain under 4 meV more in the first or 8 meV in the second, and that gain is counted. One that runs out of steps may have up to 50 meV left. The size correction (after Kumagai and Oba) uses a static permittivity of 7.0 to 7.6 by axis. Of three sites it is on the one that is lowest at a charge of +1, by 0.04 and 0.06 eV in PBEsol. Its other charges were started only there, and on another site its levels may differ. Of the eight sites that O has, only three were calculated.", "VASP then ran HSE06 on three of the defect's structures and on the perfect cell, with the atoms held. Those are the states that were stable in r²SCAN or might become so, and the hybrid hasn't tested any other charge. The valence-band top is the perfect cell's highest level, moved by r²SCAN's step from its k-point to the true top, and the gap of 5.1 eV is HSE06's by our DFT code.", "As the Fermi level rises through the gap, the defect's charge seems to go from +1 to −1. (+1/−1) isn't settled: at a charge of 0, the study in r²SCAN, with self-interaction taken out, traps its electron, and the hybrid binds it less than that study does, and by under 0.6 eV if at all, on a structure from that study. Whatever that state's energy, the charges +1 and −1 cross 4.17 eV above the valence-band top and 0.98 eV below the conduction-band bottom, so the donor level is at least that deep. The charge of −1 may not be stable at all, since the state at a charge of 0 may lie lower.", "Counting from the valence-band top, the study from r²SCAN's energies, in the same gap, has (+1/0) at 3.79 eV; (0/−1) unsettled at 4.21 eV. That study's energy at a charge of 0 isn't plain r²SCAN's, whose self-interaction tends to spread a carrier. The trapped electron's energy is taken from its orbital, as calculated in the same structure without that carrier. Not all of that study's levels are settled.", "At a charge of +1, it has 1 Ge at 1.89 Å and 1 Ga at 1.95 Å, where O had 1 Ge at 1.75 Å, 1 Ga at 1.82 Å and 1 Sr at 2.58 Å (of which 1 Sr is now 2.82 Å away). At a charge of −1, it has 1 Ga at 1.99 Å and 1 Sr at 2.40 Å, where O had 1 Ge at 1.75 Å, 1 Ga at 1.82 Å and 1 Sr at 2.58 Å (of which 1 Ge is now 2.48 Å away), and lies 1.1 Å off the site, and 2 O atoms have moved 0.6 to 0.7 Å away from the defect's site.", "With self-interaction taken out, the study in r²SCAN traps an electron 1.36 eV from the conduction-band bottom, at a charge of 0. Methods can differ by half an eV or more on such a carrier, even on one structure.", "These further numbers aren't settled. A state at a charge of 0 isn't counted, since a carrier is bound less than in r²SCAN with its self-interaction taken out. If it is counted, then by HSE06's own states, at +1, 0 and −1, the metastable (+1/0) lies 0.58 eV below the conduction-band bottom.", "HSE06 often makes so wide a gap too narrow, by a few tenths of an eV or, in the widest, by over 2 eV, so levels may lie further from one edge or both than is given, and one just inside the true gap may be missed."]}, "run_times": {"this_property": ["Our DFT code, r²SCAN single point (52 atoms, 16 k-points): 18 s on 16 vCPUs (AMD EPYC).", "Our DFT code, HSE06 single point (52 atoms, 8 k-points): 2.4 min on 32 vCPUs (AMD EPYC).", "Our DFT code, r²SCAN single point with band energies (52 atoms, 36 k-points, bands at 4 k-points): 25 s on 16 vCPUs (AMD EPYC).", "Our DFT code, r²SCAN DFPT Γ-point phonons, permittivity and Born charges with their ground state (52 atoms, 16 k-points, further k-points of its own for the field's response): 5.2 min on 16 vCPUs (AMD EPYC).", "pydefect, finite-size charge corrections, 20 runs: 2 to 3 s each on 4 vCPUs (AMD EPYC), summing to 46 s.", "Its runs, timed or not, include those on the perfect crystal, and the semilocal search for the defect's structures."]}}